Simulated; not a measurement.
{"formula": "PbF2", "space_group": "Fm-3m", "property": "the elastic constants, and the bulk, shear and Young's moduli, in a hybrid", "method": {"name": "small strains in a hybrid, starting from the crystal as relaxed in r²SCANh", "program": "dft", "run_in": "r²SCANh", "as_run": ["The DFT code strained the relaxed crystal in r²SCANh. Its stresses are corrected for a coarse k-mesh by runs of r²SCAN."], "in_general": "The crystal is strained slightly along each independent direction, in the hybrid that relaxed it and its own magnetic order. Each cell's atoms are relaxed on a coarse k-mesh, and r²SCAN's change of stress on a fine one corrects for that, except in a magnetic or correlated insulator, or where a strain nearly closes r²SCAN's gap. The moduli are Hill's means at 0 K. The DFT code relaxes the crystal and each strained cell's atoms, and gives the stresses. Our own scripts combine them and fit the constants."}, "notes": ["The DFT code strained the relaxed crystal in r²SCANh. Its stresses are corrected for a coarse k-mesh by runs of r²SCAN."], "values": {"bulk_modulus_in_GPa": 78, "shear_modulus_in_GPa": 25, "Young's_modulus_in_GPa": 69}, "structure": {"cell": {"a": 5.913}, "sites": [["Pb", "4a", 0, 0, 0], ["F", "8c", 0.25, 0.25, 0.25]], "relaxed_in": "r²SCANh", "starting_structure": "a measured one from the Crystallography Open Database"}, "notes_on_the_results": {"notes": ["Elastic constants in GPa (atoms relaxed under strains of about 1%): C₁₁ = 115, C₁₂ = 59.8, C₄₄ = 23.9.", "A polycrystal, by Hill's mean: bulk modulus 78.2 GPa, shear modulus 25.3 GPa, Young's modulus 68.6 GPa, Poisson's ratio 0.35.", "Held at the hybrid's lattice and not its own, and with its atoms relaxed, r²SCAN gives a bulk modulus of 78.8 GPa and a shear modulus of 24.7 GPa."]}, "run_times": {"this_calculation": ["r²SCAN relaxation in a fixed cell for the elastic constants, 3 runs (3 atoms, 7×7×7 k-mesh): from 1 s (1 step) to 6 s (3 steps) on 4 vCPUs (AMD EPYC), summing to 11 s.", "r²SCANh relaxation in a fixed cell for the elastic constants, 2 runs (3 atoms, 4×4×4 k-mesh): 6 s (1 step) and 12 s (2 steps) on 16 vCPUs (AMD EPYC).", "r²SCAN single point for the elastic constants, 4 runs (3 atoms): from 1 s (4×4×4 k-mesh) to 2 s (7×7×7 k-mesh) on 4 vCPUs (AMD EPYC), summing to 5 s.", "Together these used 5.9 vCPU-minutes."]}}